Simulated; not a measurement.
{"series": "The residual resistivity of IrSi (MnP type) as it loses its order", "what_changes": "the long-range chemical order, and lastly the lattice", "about": "These values are gathered from the members' own records, and the series may have further members that aren't given here. A pair of members is compared in the methods that have both. The methods disagree on it if two put it in opposite orders, each by more than any stated margin, and it's otherwise too close to tell if one is within that margin. Signs are counted likewise. A percentage is null where the mean size is within the margin. Agreement between methods doesn't show that they're right.", "quantities": [{"quantity": "the residual resistivity, in µΩ·cm", "methods_and_checks": [{"for": ["an order of 0.90", "an order of 0.76", "an order of 0.50"], "about": "The Kubo–Greenwood formula on plane-wave DFT in VASP, with our own extrapolation from an added scattering rate η to none, in three random supercells of about 200 sites, with their atoms at rest after relaxations by a learned potential and then PBEsol. The cells' scatter leaves a value unsure by several per cent or more, in all the methods alike, so close members' order is unsure. We didn't calculate whether a crystal would hold so much disorder. We compared about 680 of our results with about 3 defects for each 100 sites, in PBEsol, with the dilute limit by another method and program, which they needn't match exactly. In hosts with ample carriers, about 530 defects with no spin gave a median of 0.99 times that limit, with four fifths between 0.78 and 1.22 times, and all between 0.3 and 2.5. Another 70 weak scatterers, whose limit is under 5 µΩ·cm, gave 0.8 to 2.3 times, and 34 that were run with spin 0.2 to 1.9. In semimetals and other hosts with few carriers, 46 gave 0.1 to 3.3 times. That leaves out the cases that we call unresolved and ten whose guests lay in another place, and no larger amount was compared. The functionals share these errors, so their spread is no bound on them. This method narrowly passed its lab check on crystals. r²SCAN (or PBEsol, for three with moments) was off by a factor of 1.32 on average, where our limit for passing is 1.35, against the measured residual resistivities of 21 crystals with 2 to 26% of vacancies or solutes. It gave 0.6 to 1.3 times the measured value, but 3.5 times for one nitride whose perfect crystal is unstable. It put in the right order all ten pairs that differ only in amount, and whose measured values differ by over 20%. None had interstitials or exchanged atoms, and none was of NiAl, TiN, Ru, Mo, Rh or Ir."}, {"for": ["amorphous"], "about": "The Kubo–Greenwood formula on plane-wave DFT in VASP, with our own extrapolation from an added scattering rate η to none, in three glasses of about 140 atoms that a learned potential quenched, with their atoms at rest after relaxations by a learned potential and then PBEsol. The cells' scatter leaves a value unsure by several per cent or more, in all the methods alike, so close members' order is unsure. We haven't tested the size of the glass's cell, or the speed of its quench. This method missed its lab check on glasses. r²SCAN (or PBEsol, for one with moments) was off by a factor of 1.5 on average, where our limit for passing is 1.35, against the measured resistivities of 14 amorphous alloys of transition metals with Si, Al or N. It was too low for 12 of them, and sevenfold too low for the richest in Si. It also put two of Ti with Si in the wrong order, among three pairs that differ only in composition. All were of two elements, only one had N, and none had Cu, Ru, Rh, Ir, B, C, O or two transition metals."}], "members": [{"member": "an order of 0.90", "note": "In our other runs, in r²SCAN and PBEsol, this crystal distorted throughout a point defect's cell, so part of the value may come from the host's own distortion. A cell changed its shape by 7%, which a film's surroundings might not allow.", "r²SCAN": 244.0, "PBEsol": 233.0, "LDA": 231.0}, {"member": "an order of 0.76", "note": "Above about 300 µΩ·cm, localisation and the functionals' too small gaps matter, so the true value may be far higher. In our other runs, in r²SCAN and PBEsol, this crystal distorted throughout a point defect's cell, so part of the value may come from the host's own distortion. In the relaxation up to 16% of a cell's atoms on sites moved by over 0.6 Å, so the lattice has partly rebuilt itself, and the name says only how it began. A cell changed its shape by 10%, which a film's surroundings might not allow.", "r²SCAN": 354.0, "PBEsol": 329.0, "LDA": 323.0}, {"member": "an order of 0.50", "note": "Above about 300 µΩ·cm, localisation and the functionals' too small gaps matter, so the true value may be far higher. In our other runs, in r²SCAN and PBEsol, this crystal distorted throughout a point defect's cell, so part of the value may come from the host's own distortion. In the relaxation up to 54% of a cell's atoms on sites moved by over 0.6 Å, so the lattice has partly rebuilt itself, and the name says only how it began. A cell changed its shape by 11%, which a film's surroundings might not allow. A relaxation stopped early, with forces of up to 0.36 eV/Å and pressures of up to 0.1 GPa.", "r²SCAN": 325.0, "PBEsol": 306.0, "LDA": 300.0}, {"member": "amorphous", "note": "Above about 300 µΩ·cm, localisation and the functionals' too small gaps matter, so the true value may be far higher.", "r²SCAN": 407.0, "PBEsol": 376.0, "LDA": 370.0}], "agreement": {"margin": 2.0, "all methods": {"on_each_member's_sign": {"agree": 4, "disagree": 0}, "on_each_pair's_order": {"agree": 6, "disagree": 0}}, "PBEsol against r²SCAN": {"on_each_member's_sign": {"agree": 4, "disagree": 0}, "on_each_pair's_order": {"agree": 6, "disagree": 0}, "mean_difference": -21.5, "mean_absolute_difference_as_percent_of_the_mean_size": 6.5, "mean_absolute_difference_in_changes_between_members_as_percent_of_their_mean_size": 12.7}, "LDA against r²SCAN": {"on_each_member's_sign": {"agree": 4, "disagree": 0}, "on_each_pair's_order": {"agree": 6, "disagree": 0}, "mean_difference": -26.5, "mean_absolute_difference_as_percent_of_the_mean_size": 8.0, "mean_absolute_difference_in_changes_between_members_as_percent_of_their_mean_size": 15.1}}}]}